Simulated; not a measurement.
{"property": "core-level binding energies and their shifts (XPS)", "surface": "bare MgO(100)", "species": "SiH2(NHtBu)2 (bis(tert-butylamino)silane), adsorbed whole. Its Si is bonded to 1 O of the surface; 2 of its N are each bonded to 1 Mg of the surface.", "structure_from": "r²SCAN+rVV10 in our DFT code relaxed it, after a search with a learned potential. It's the lowest structure found in which the adsorbate stays whole, and its reactions, which may lead lower, weren't searched for. In that functional it lies at -1.74 eV from the clean slab and the free adsorbate.", "series": ["Core levels after adsorption of the disubstituted silanes, SiH2X2, on bare MgO(100), changing the group X", "Core levels after adsorption of SiH2(NHtBu)2 on bare oxides, changing the oxide"], "slab": "The slab was cut from the bulk crystal, with 3 planes, of which the lowest is held. Its back is bare and relaxed. Here its cell has 48 Mg, 48 O, Si, 22 H, 8 C and 2 N in all, on 1.41 nm², which makes 0.71 of the added species per nm².", "definition": "A binding energy is the energy that takes one electron out of that atom's core shell, with the other electrons relaxed and the nuclei held, as in the main line of an X-ray photoelectron spectrum (XPS). It counts from the clean face's vacuum level, with the substrate's own lines held where they are on the clean face, as spectra are aligned in practice. A measured spectrum counts from the sample's Fermi level, and so lies several eV lower, so it's the distances between the lines here, the substrate's included, that compare with one. A shift is this line less the other, so that a positive one is a higher binding energy. Its initial-state part is the change in the depth of the shell's Kohn–Sham level without a hole, and its final-state part is the rest, which is negative where the hole is better screened. Satellites, multiplets and vibrations are left out.", "method": "Plane-wave PAW DFT in VASP 6.6.1, in r²SCAN, HSE06 and PBEsol, all on that one structure, with a cutoff of 450 eV, real-space projectors, Gaussian smearing of 0.05 eV, the Γ point, and the Coulomb kernel cut off across the vacuum. The PAW files are Mg_GW, O, Si_GW, H, C and N_GW. Each energy is the difference of two self-consistent total energies, with and without the hole (ΔSCF). The hole is spherical and has no spin, and the rest of the core is frozen. The runs have no spin. The electron leaves the slab. Our own classical correction turns the thin slab, with a hole in every cell, into a thick solid with one hole. It treats the hole as a charge in a layered dielectric (after Komsa and Pasquarello, Phys. Rev. Lett. 110, 095505, 2013), whose permittivity is the slab's own answer to a field in r²SCAN. With a hole the bands' fillings are held, with few or no empty bands, so VASP's warnings of too few bands and of their order are expected. The energy is minimised until a step gains under 3 meV, or for at most 16 steps (twice, if those still gain over 30), in PBEsol from the ground state's orbitals, and then in each other functional from the last one's. That aims at the state which grows out of the ground state, though where the hole pulls an empty level down, electrons can drift into it. Charges are Bader's, from critic2, and count the hole's own. They're only a rough guide to a shift, since a hole makes its atom's basin swell, and the border between two atoms of one element moves easily. So a species' gain of Bader electrons overstates what the hole draws from the slab, most of all where its atom is bonded to the surface. A bond here is a distance within about 0.4 Å of the sum of two covalent radii.", "scale": "The calculation gives only differences, so each functional is made to match one measured line of each element, which no shift depends on: Si 2p3/2 at 107.1 eV in SiH4 gas (our estimate from the 107.3 eV that Ozaki et al., 2016 give for Si 2p, which we take for the doublet's centre); N 1s at 405.52 eV in NH3 gas (as given by Jana and Herbert, 2023); C 1s at 290.84 eV in CH4 gas (as given by Wang and Chong, 2025); Mg 2p3/2 at 49.5 eV from the Fermi level in magnesium (as given by the X-Ray Data Booklet), with HSE06 made to match r²SCAN on MgCp2 gas instead; O 1s at 539.9 eV in H2O gas (as given by Ozaki et al., 2016). ", "known_errors": "Our lab check was on OH, water and small molecules on oxides, half of them on TiO₂. r²SCAN missed 14 measured shifts between two lines of one element in one sample by 0.30 eV on average, or 11% of their mean size (HSE06 by 0.31 eV and PBEsol by 0.29 eV), and by 1.1 at most, and had the right sign in 14 of the 14 of 0.2 eV or more. It missed 4 distances between lines of unlike elements by 0.34 eV on average, or 0.16% (HSE06 by 0.26 eV and PBEsol by 0.53 eV), and by 0.5 at most. That met our own marks. It had no case like this one, with such a species on this sort of substrate, so these values' errors may be larger. The scale of Mg is set in a metallic crystal, and carries over to other materials less well. On such scales r²SCAN's binding energies of gases were off from measurements by -0.1 to +0.1 eV for Sn, -1.2 to -0.3 eV for Ti, -1.1 to -0.3 eV for Cr, +0.3 to +0.4 eV for Fe and +0.2 to +0.9 eV for Co (at most 0.3%), and no other element was tested. A distance between such a line and another element's has that error too, and shifts between like compounds should be surer. On the molecules by which we chose the PAW files, r²SCAN's shifts differed on average from those of all-electron PySCF, whose whole core relaxes, by 0.18 eV for Si (7%; 6 molecules; 0.11 eV in the final-state part alone), 0.04 eV for N (1%; 8 molecules; 0.02 eV in the final-state part alone), 0.05 eV for C (1%; 10 molecules; 0.03 eV in the final-state part alone), 0.29 eV for Mg (12%; 4 molecules; 0.07 eV in the final-state part alone) and 0.03 eV for O (2%; 8 molecules; 0.05 eV in the final-state part alone). In tests on a few insulators and semiconductors, a line moved by 0.03 eV on average and 0.16 at most with the holes twice as far apart, at the same coverage (21 holes, in PBEsol); by 0.03 eV on average and 0.10 at most with a thicker slab (9 holes, in PBEsol); by 0.01 eV on average and 0.08 at most with a finer k-mesh (15 holes, in PBEsol); by 0.03 eV on average and 0.13 at most with a cutoff of 600 eV and exact projectors (9 holes, in r²SCAN). Between our thin slabs of one compound, the distance of the substrate's own lines from each other varies by up to about 0.4 eV (0.7 in SrTiO₃). No shift of a surface species from a free molecule was checked against measurements, and such a one also has the error of the face's vacuum level. The lines are for this coverage, and include the field of the species in the other cells. In three PBEsol tests outside metals, a quarter of the coverage moved a line by 0.14 to 0.37 eV, or 14 to 27% of the species' change to the vacuum level. A line also depends on its structure: bonds 0.02 Å shorter moved one molecule's Hf 4f by 0.22 eV.", "substrate": {"about": "Its own lines are of a hole on one atom near the clean slab's middle, which is only 2 Å under its outermost atoms, moved by their initial-state shifts to the mean of that element's atoms there.", "binding_energy_eV": {"Mg 2p3/2": {"r²SCAN": 53.14, "HSE06": 53.14, "PBEsol": 53.01}, "O 1s": {"r²SCAN": 533.87, "HSE06": 533.69, "PBEsol": 534.04}}, "electronic_permittivity_in_the_slab's_middle_in_r²SCAN": 3.1, "change_of_the_vacuum_level_from_the_clean_face's_in_r²SCAN_eV": -0.1}, "lines": [{"line": "Si 2p3/2", "atom": "Si1", "which_is": "Si in SiH2(NHtBu)2, bonded to 2 H and 2 N, and to O of the surface", "atoms_like_it_with_itself": 1, "bond_lengths_ang": {"H": [1.57, 1.57], "N": [1.79, 1.79], "surface O": [1.72]}, "height_over_the_clean_face's_outermost_heavy_atom_ang": 1.9, "binding_energy_eV": {"r²SCAN": 105.5, "HSE06": 105.52, "PBEsol": 105.41}, "shifts": [{"from": "free SiH2(NHtBu)2's Si bonded to 2 H and 2 N", "eV": {"r²SCAN": -0.77, "HSE06": -0.78, "PBEsol": -0.8}, "initial-state_part_in_r²SCAN_eV": 0.42, "final-state_part_in_r²SCAN_eV": -1.19}], "in_r²SCAN": {"bader_charge_without_and_with_the_hole_e": [2.97, 2.59], "species'_gain_of_bader_electrons_with_the_hole": 0.27, "correction_for_the_hole's_images_already_included_eV": 2.21}}, {"line": "N 1s", "atom": "N2", "which_is": "N in SiH2(NHtBu)2, bonded to H, C and Si, and to Mg of the surface", "atoms_like_it_with_itself": 2, "bond_lengths_ang": {"H": [1.02], "C": [1.49], "Si": [1.79], "surface Mg": [2.39]}, "height_over_the_clean_face's_outermost_heavy_atom_ang": 2.4, "binding_energy_eV": {"r²SCAN": 402.63, "HSE06": 402.64, "PBEsol": 402.75}, "shifts": [{"from": "free SiH2(NHtBu)2's N bonded to H, C and Si", "eV": {"r²SCAN": -0.92, "HSE06": -0.92, "PBEsol": -0.91}, "initial-state_part_in_r²SCAN_eV": 0.19, "final-state_part_in_r²SCAN_eV": -1.11}], "in_r²SCAN": {"bader_charge_without_and_with_the_hole_e": [-1.57, -1.37], "species'_gain_of_bader_electrons_with_the_hole": 0.14, "correction_for_the_hole's_images_already_included_eV": 2.26}}, {"line": "C 1s", "atom": "C3", "which_is": "C in SiH2(NHtBu)2, bonded to N and 3 C", "atoms_like_it_with_itself": 2, "bond_lengths_ang": {"N": [1.49], "C": [1.53, 1.53, 1.53]}, "height_over_the_clean_face's_outermost_heavy_atom_ang": 3.5, "binding_energy_eV": {"r²SCAN": 290.56, "HSE06": 290.61, "PBEsol": 290.66}, "shifts": [{"from": "free SiH2(NHtBu)2's C bonded to N and 3 C", "eV": {"r²SCAN": -0.84, "HSE06": -0.85, "PBEsol": -0.85}, "initial-state_part_in_r²SCAN_eV": 0.01, "final-state_part_in_r²SCAN_eV": -0.85}], "in_r²SCAN": {"bader_charge_without_and_with_the_hole_e": [0.41, -0.7], "species'_gain_of_bader_electrons_with_the_hole": 0.12, "correction_for_the_hole's_images_already_included_eV": 2.36}}, {"line": "C 1s", "atom": "C4", "which_is": "C in SiH2(NHtBu)2, bonded to 3 H and C", "atoms_like_it_with_itself": 6, "bond_lengths_ang": {"H": [1.09, 1.09, 1.1], "C": [1.53]}, "height_over_the_clean_face's_outermost_heavy_atom_ang": 3.4, "binding_energy_eV": {"r²SCAN": 289.3, "HSE06": 289.32, "PBEsol": 289.32}, "shifts": [{"from": "free SiH2(NHtBu)2's C bonded to 3 H and C", "eV": {"r²SCAN": -0.86, "HSE06": -0.85, "PBEsol": -0.86}, "initial-state_part_in_r²SCAN_eV": 0.0, "final-state_part_in_r²SCAN_eV": -0.86}], "in_r²SCAN": {"bader_charge_without_and_with_the_hole_e": [0.05, -1.08], "species'_gain_of_bader_electrons_with_the_hole": 0.1, "range_of_the_like_atoms'_initial-state_shifts_from_this_one_eV": [-0.15, 0.03], "correction_for_the_hole's_images_already_included_eV": 2.35}}, {"line": "Mg 2p3/2", "atom": "Mg5", "which_is": "surface Mg bonded to 5 O, and to N of the species", "atoms_like_it_with_itself": 2, "bond_lengths_ang": {"O": [2.02, 2.11, 2.12, 2.18, 2.23], "species N": [2.39]}, "height_over_the_clean_face's_outermost_heavy_atom_ang": 0.1, "binding_energy_eV": {"r²SCAN": 53.73, "HSE06": 53.77, "PBEsol": 53.58}, "shifts": [{"from": "the substrate's own line", "eV": {"r²SCAN": 0.59, "HSE06": 0.63, "PBEsol": 0.57}, "initial-state_part_in_r²SCAN_eV": 0.5, "final-state_part_in_r²SCAN_eV": 0.09}], "in_r²SCAN": {"bader_charge_without_and_with_the_hole_e": [1.68, 2.26], "correction_for_the_hole's_images_already_included_eV": 2.05}}, {"line": "O 1s", "atom": "O6", "which_is": "surface O bonded to 5 Mg, and to Si of the species", "atoms_like_it_with_itself": 1, "bond_lengths_ang": {"Mg": [2.2, 2.2, 2.23, 2.23, 2.29], "species Si": [1.72]}, "height_over_the_clean_face's_outermost_heavy_atom_ang": 0.2, "binding_energy_eV": {"r²SCAN": 535.24, "HSE06": 535.08, "PBEsol": 535.32}, "shifts": [{"from": "the substrate's own line", "eV": {"r²SCAN": 1.37, "HSE06": 1.38, "PBEsol": 1.28}, "initial-state_part_in_r²SCAN_eV": 1.41, "final-state_part_in_r²SCAN_eV": -0.04}], "in_r²SCAN": {"bader_charge_without_and_with_the_hole_e": [-1.69, -0.98], "correction_for_the_hole's_images_already_included_eV": 2.09}}], "agreement_of_the_functionals": {"shifts_whose_sign_they_agree_on": 6, "shifts_whose_sign_they_disagree_on": 0, "their_mean_span": "0.04 eV, or 4% of the shifts' mean size"}, "clean_face's_top_atoms'_binding_energies_in_r²SCAN_eV": ["O bonded to 5 Mg, 0.0 Å deep: 533.71", "Mg bonded to 5 O, 0.0 Å deep: 53.87"], "structure": {"about": "In Å, with z along the outward normal. The atoms with lines are numbered, and the rest of the species and the slab's nearest atoms follow.", "cell_ang": [[11.866, 0.0, 0.0], [0.0, 11.866, 0.0], [0.0, 0.0, 20.0]], "atoms": ["Si1 0.00 0.00 0.00", "N2 -1.28 -1.13 0.54", "C3 -1.27 -2.19 1.58", "C4 2.65 2.87 1.53", "Mg5 1.57 1.58 -1.79", "O6 0.00 0.00 -1.72", "H -1.07 1.15 0.07", "H 1.07 -1.15 0.07", "C 1.28 2.20 1.58", "C 0.20 3.25 1.34", "C 1.07 1.58 2.97", "N 1.28 1.13 0.54", "H 2.73 3.65 2.29", "H 3.45 2.14 1.73", "H 2.83 3.30 0.55", "H -0.80 2.83 1.48", "H 0.33 4.07 2.05", "H 0.25 3.63 0.33", "H 1.16 2.34 3.75", "H 1.81 0.80 3.16", "H 0.08 1.13 3.04", "H 2.13 0.59 0.68", "C -0.20 -3.25 1.35", "C -1.05 -1.57 2.96", "C -2.65 -2.86 1.55", "H -0.26 -3.64 0.33", "H 0.81 -2.83 1.47", "H -0.32 -4.06 2.06", "H -0.06 -1.12 3.02", "H -1.79 -0.79 3.16", "H -1.13 -2.32 3.75", "H -2.84 -3.30 0.57", "H -3.44 -2.13 1.75", "H -2.72 -3.64 2.32", "H -2.13 -0.59 0.67", "Mg -1.55 1.56 -1.85", "Mg 1.55 -1.56 -1.85", "O 3.00 3.00 -1.89", "O 0.00 2.99 -1.92", "O 2.99 0.00 -1.88", "O 1.47 1.47 -3.96", "Mg -1.57 -1.58 -1.79", "Mg 0.00 0.00 -4.00", "O -0.01 -2.99 -1.92", "O -3.00 -3.00 -1.89", "Mg -1.49 -4.47 -1.94", "Mg 1.49 4.47 -1.94", "O -2.99 0.00 -1.88", "Mg 4.47 1.48 -1.93", "Mg 2.97 2.97 -4.00", "Mg -1.48 4.46 -1.93", "Mg 1.48 -4.46 -1.93", "Mg 0.00 2.96 -3.98", "Mg 2.96 0.00 -3.98", "O -1.48 -1.47 -3.96", "O -1.47 1.47 -3.97", "O 1.47 -1.47 -3.97", "Mg 4.46 4.46 -1.93", "Mg -4.46 -4.46 -1.93"]}, "run_times": ["the ground state of a slab in VASP, in PBEsol and then r²SCAN and then HSE06, with its answer to a field (129 atoms): 729 s on 16 vCPUs (AMD EPYC).", "a core hole of a slab in VASP, in PBEsol and then r²SCAN and then HSE06, 6 runs (129 atoms): 358 to 592 s each on 16 vCPUs (AMD EPYC, Intel Xeon)."]}